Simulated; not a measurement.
{"series": "Hg in place of Zn at the dislocations of ZnO", "what_changes": "the dislocation", "about": "These values are gathered from the members' own records, and the series may have further members that aren't given here. A pair of members is compared in the methods that have both. The methods disagree on it if two put it in opposite orders, each by more than any stated margin, and it's otherwise too close to tell if one is within that margin. Signs are counted likewise. A percentage is null where the mean size is within the margin. Agreement between methods doesn't show that they're right.", "quantities": [{"quantity": "the binding energy at the best place found, with the Fermi level at mid-gap unless a note says otherwise, in eV (positive for attraction)", "methods_and_checks": ["Plane-wave PAW DFT, on periodic arrays of dislocations 1 to 4 nm apart. r²SCAN relaxed the structures, and the other methods are single points. This kind of calculation missed its small check against measurements. In Si, r²SCAN binds neutral O 44% and neutral B 90% more strongly than measured, and neutral Au 53% more weakly, though measurements average over sites. A weaker check of sites, mostly against images of nitride alloys, passed with 9 of 10: in eight cases in GaN, AlN and diamond (four from one experiment) r²SCAN puts the solute on the observed side of the core, as its size alone would, and in GaN it picks the dislocation that gathers more Al, but not the one that gathers more Mg. Binding energies in other hosts, and the charge levels, are unchecked."], "members": [{"member": "perfect basal screw dislocation (shuffle set)", "r²SCAN": 0.67, "HSE06": 0.66, "dielectric-dependent r²SCAN hybrid": 0.69}, {"member": "threading edge (a-type) dislocation (8 ring)", "r²SCAN": 0.93, "HSE06": 0.93, "dielectric-dependent r²SCAN hybrid": 0.98}, {"member": "threading screw (c-type) dislocation", "r²SCAN": 1.27, "HSE06": 1.23, "dielectric-dependent r²SCAN hybrid": 1.3}, {"member": "threading mixed (a+c) dislocation", "note": "Its record lists doubts.", "r²SCAN": 0.82, "HSE06": 0.8, "dielectric-dependent r²SCAN hybrid": 0.85}], "agreement": {"margin": 0.03, "all methods": {"on_each_member's_sign": {"agree": 4, "disagree": 0}, "on_each_pair's_order": {"agree": 6, "disagree": 0}}, "HSE06 against r²SCAN": {"on_each_member's_sign": {"agree": 4, "disagree": 0}, "on_each_pair's_order": {"agree": 6, "disagree": 0}, "mean_difference": -0.0175, "mean_absolute_difference_as_percent_of_the_mean_size": 1.9, "mean_absolute_difference_in_changes_between_members_as_percent_of_their_mean_size": 6.8}, "dielectric-dependent r²SCAN hybrid against r²SCAN": {"on_each_member's_sign": {"agree": 4, "disagree": 0}, "on_each_pair's_order": {"agree": 6, "disagree": 0}, "mean_difference": 0.0325, "mean_absolute_difference_as_percent_of_the_mean_size": 3.5, "mean_absolute_difference_in_changes_between_members_as_percent_of_their_mean_size": 4.7}}}]}